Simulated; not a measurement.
{"formula": "Au8In3Ge2", "space_group": "C2/m", "property": "plasma frequency and Fermi velocity", "method": {"name": "r²SCAN", "program": "The DFT code and BoltzTraP2 26.3.1", "known_error": "In our tests on 28 metals, its plasma frequencies missed the measured ones by 13% in the median and were mostly too high, most of all in the magnets Fe and FeSn, at 1.7 and 2.6 times the measured."}, "notes": ["BoltzTraP2 interpolated the bands from 4770 irreducible k-points. The sums over the Fermi surface are at 300 K, without spin–orbit coupling. The plasma frequency is Drude's, unscreened. All electrons are taken to have one mean free path λ, which isn't calculated. Correlations that make electrons heavier are left out."], "caution": "The crystal's structure or ground state is in some doubt; see the notes after the results.", "values": {"plasma_frequency_eV": 4.74, "rms_fermi_velocity_1e5_m_per_s": 7.75, "resistivity_times_mean_free_path_1e-16_ohm_m2": 18.3, "lowest_plasma_frequency_eV": 4.44, "highest_plasma_frequency_eV": 4.98, "resistivity_times_mean_free_path_along_best_axis_1e-16_ohm_m2": 17.7, "resistivity_times_mean_free_path_along_worst_axis_1e-16_ohm_m2": 19.2}, "structure": {"cell": {"a": 9.871, "b": 9.211, "c": 5.978, "beta": 100.49}, "sites": [["Au", "4i", 0.137, 0, 0.6077], ["Au", "4i", 0.417, 0, 0.749], ["Au", "8j", 0.2007, 0.2259, 0.2165], ["In", "2a", 0, 0, 0], ["In", "4h", 0, 0.2675, 0.5], ["Ge", "4i", 0.3206, 0, 0.1271]], "relaxed_in": "r²SCAN", "starting_structure": "a calculated one from the Alexandria database"}, "ground_state": {"method": "r²SCAN", "program": "dft", "energy_above_hull_meV_per_atom": 86, "magnetic_order": "none"}, "notes_on_the_results": {"notes": ["The plasma frequency is 4.98 eV along b, 4.78 at 16° from [10−1] and 4.44 at 12° from [101], with a root mean square of 4.74. On their own k-mesh, these sums have 0.29 states per eV and atom at the Fermi level.", "The resistivity times λ is 17.7 × 10⁻¹⁶ Ω m² along b, 17.9 at 22° from [10−1] and 19.2 at 6° from [101], with a harmonic mean of 18.3.", "The remaining notes are on the crystal's structure and ground state.", "Started from a learned potential's guess instead, DFT relaxes the crystal into another form, with space group C2/m and 20.41 Å³ per atom, which is 8 meV per atom lower, and which the energy above the hull doesn't count."]}, "run_times": {"this_property": ["r²SCAN single point with band energies, 15 runs (13 atoms, 180 k-points): from 23 s (bands at 320 k-points) to 97 s (bands at 795 k-points) on 16 vCPUs, summing to 13 min.", "BoltzTraP2, band interpolation and Boltzmann transport, 4 runs (13 atoms, 6 bands): from 4 s (88 irreducible k-points) to 16 s (1,791 irreducible k-points) on 4 vCPUs (AMD EPYC), summing to 31 s.", "BoltzTraP2, band interpolation and Boltzmann transport (13 atoms, 6 bands, 4,770 irreducible k-points): 45 s on 32 vCPUs (AMD EPYC).", "Together these used 4.0 vCPU-hours."]}}